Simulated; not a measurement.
{"material": "amorphous SiO₂/largely crystalline HfO₂ with an oxide layer of 50% Ge and 50% Pm", "family": "dipole layers between amorphous silica and largely crystalline hafnia", "design": {"dopant": "Pm", "codopant": "Ge", "share": 50}, "added_cations_1e14_per_cm2": {"Ge": 3.63, "Pm": 3.63}, "method": "Learned potentials made this structure. NEP89 quenched the two films, and PET-MAD relaxed them, and then, with every mass set to 25 u, melted the middle of the stack at 5000 K, held it at 3200 K for 4.5 ps, cooled it to 1400 K in 9 ps and then to 100 K, and relaxed it. r²SCAN in our DFT code at 500 eV (PAW, Γ point, dipole correction) then relaxed it for up to 12 steps, towards 0.12 eV/Å. Atoms tagged 0 stayed where the potentials put them, and those tagged 2 moved as one body. The undoped stacks' and crystalline oxides' values were calculated beforehand in our DFT code, with the same PAW files. A threshold shift is the vacuum step of a blank, which is the same stack with a layer of HfO₂, less this stack's. The learned potential is poor for open 4f shells, so it melted La in place of Pm, and only the DFT relaxation tells the two apart. There Pm is trivalent, with its 4f electrons held in the core, so their levels are left out of the gap.", "check_against_measurements": "This method missed its check: for six elements, differences between mean shifts were 0.32 V off, where 0.25 was allowed and predicting no change gives 0.44. That supports a large change's direction, and not its size. The other quantities are unchecked. No measured shift was compared for Ge. No measured shift was compared for Pm.", "limits": "There is no silicon channel, gate metal or fixed charge, and the layer was put at the interface by hand. The potentials have no explicit long-range electrostatics. PET-MAD's energies favour large dipoles more than r²SCAN's do, so it probably exaggerates differences between layers. The slab's free faces can set its gap. The melt's height is fixed by an assumed volume for each oxide, which the added thickness mostly repeats.", "note": "This is one small glass. Its step scatters from glass to glass by 0.6 to 1.2 V, depending on the layer, so only the mean of many is a prediction. A state's shares are as our DFT code divides it among the atoms, and another division would give other shares.", "caution": "Some of these results are doubtful; see the notes after them.", "zero_of_the_shifts": "The blank only adds HfO₂ to HfO₂, which should shift nothing, yet its vacuum step lies 0.26 ± 0.05 V from that of the stack with no layer, for an unknown cause. So the zero of these shifts is unsure by about that much, and those from the blank were mostly more negative than the measured ones. This layer's mean shift is negative from the blank and positive from the stack with no layer, so the calculation doesn't show which way it moves a threshold.", "threshold_shift_of_all_cells_V": {"mean": -0.233, "standard_error": 0.072, "cells": 126, "mean_from_the_stack_with_no_layer": 0.036}, "r2SCAN": {"vacuum_step_hafnia_less_silica_eV": -2.782, "slab_gap_eV": 2.919, "highest_filled_state_shares": {"O": 0.95, "Si": 0.04, "Hf": 0.0, "Ge": 0.0, "Pm": 0.01}, "lowest_empty_state_shares": {"O": 0.42, "Si": 0.0, "Hf": 0.55, "Ge": 0.02, "Pm": 0.0}, "threshold_shift_V": 1.237, "largest_force_left_eV_per_angstrom": 0.101, "dopants": {"Ge": {"effective_coordination_number": 4.04, "oxygen_bond_angstrom": 1.769, "share_of_its_oxygens_on_Si": 0.18, "share_of_its_oxygens_on_Hf": 0.71}, "Pm": {"effective_coordination_number": 5.25, "oxygen_bond_angstrom": 2.348, "share_of_its_oxygens_on_Si": 0.44, "share_of_its_oxygens_on_Hf": 0.44}}, "Si_O_Si_bridges": 41, "oxygens_on_one_Si": 14, "O_O_bonds": 0}, "structure_from_the_learned_potentials": {"cell_angstrom": [10.5, 10.5, 29.0], "elements": "O Si Si Si O O O Si O O O O O O O Si O O Si Si O O Si O O Si O O Si O Si O Si O Si O O O Si O O O O O Si Si O O O Si O O O O Si O O Si O O O O O Si O Si O Si Si Si O O O O O Hf O Hf O O Hf Hf Hf Hf Hf O O O Hf O O O O Hf O Hf O O O O O O O O O O O O O Hf O Hf Hf O Hf Hf O O O O Hf Hf O O O Hf O O Hf O Hf Hf Hf O O O Hf O O O O Hf O O O O O O Ge O Pm Pm Pm O Pm O O Ge O Ge O O Ge O O O", "tags": "1110101001101010110001001000111010000111111011110110101010000101001110101111211111112121212222212212122212221221222111112111222111222211221221211111111111111111111111", "positions_angstrom": [[3.368, 3.727, 17.541], [6.382, 9.043, 10.32], [3.839, 7.476, 13.152], [6.634, 8.382, 7.322], [7.843, 1.967, 12.926], [3.826, 2.789, 8.637], [5.407, 0.792, 12.544], [9.465, 2.589, 8.09], [0.504, 2.255, 7.626], [7.059, 6.593, 15.499], [9.866, 9.183, 9.974], [0.215, 10.23, 7.584], [4.337, 1.672, 14.907], [9.564, 5.928, 5.903], [7.275, 9.942, 11.236], [0.152, 10.073, 5.948], [0.637, 1.779, 12.211], [6.472, 2.647, 10.716], [8.408, 1.641, 5.654], [4.251, 2.934, 7.098], [5.741, 6.997, 7.324], [4.21, 9.152, 13.093], [5.97, 5.375, 7.245], [7.142, 5.053, 6.182], [7.833, 6.935, 13.008], [5.689, 0.572, 5.916], [8.088, 7.968, 6.779], [10.138, 7.206, 8.213], [1.86, 1.502, 11.221], [1.158, 5.412, 12.214], [6.286, 4.218, 10.215], [8.391, 1.663, 7.288], [3.427, 3.78, 9.917], [6.766, 9.087, 8.765], [2.854, 0.858, 5.961], [1.548, 0.157, 5.289], [4.211, 0.313, 5.246], [1.286, 0.894, 9.816], [10.188, 7.67, 9.769], [3.3, 6.901, 11.743], [4.735, 4.484, 10.536], [6.48, 7.464, 10.753], [2.435, 5.069, 9.819], [4.683, 4.481, 6.798], [3.5, 4.944, 16.456], [4.323, 10.25, 11.86], [4.819, 9.541, 10.514], [9.291, 2.282, 9.635], [3.076, 2.492, 6.036], [6.385, 2.164, 12.288], [1.146, 7.283, 10.376], [6.43, 4.784, 8.681], [7.281, 5.04, 11.192], [9.149, 4.119, 7.694], [6.696, 7.392, 14.127], [2.651, 0.53, 7.571], [5.282, 6.842, 13.538], [9.586, 7.378, 6.68], [9.504, 0.503, 5.255], [8.792, 3.213, 5.255], [6.974, 1.133, 5.065], [2.779, 2.793, 11.003], [6.045, 9.573, 6.41], [4.876, 3.162, 14.588], [5.433, 1.809, 6.952], [8.686, 4.574, 6.2], [9.158, 6.809, 10.796], [7.668, 6.593, 11.386], [2.024, 6.091, 11.04], [1.196, 0.878, 8.205], [5.463, 3.271, 13.093], [10.424, 8.464, 5.783], [8.564, 1.839, 16.307], [2.023, 5.04, 19.493], [4.982, 7.485, 20.339], [2.482, 8.083, 16.28], [10.145, 1.259, 22.12], [3.126, 3.407, 19.596], [6.929, 5.499, 18.234], [1.188, 2.679, 20.235], [5.429, 1.117, 18.796], [3.184, 6.567, 19.83], [9.936, 7.044, 19.534], [6.515, 8.657, 19.726], [6.645, 5.038, 23.508], [6.126, 0.774, 16.716], [4.896, 8.99, 23.873], [5.074, 2.52, 20.233], [4.896, 7.622, 22.403], [4.635, 4.938, 19.762], [3.141, 3.787, 21.923], [6.645, 6.506, 22.114], [10.148, 3.787, 21.926], [10.144, 5.036, 23.511], [3.143, 1.258, 22.117], [8.573, 10.453, 17.501], [4.892, 3.74, 23.873], [1.398, 8.986, 23.874], [8.13, 7.561, 20.328], [10.144, 6.506, 22.118], [6.648, 2.824, 18.278], [1.397, 3.74, 23.885], [1.394, 0.929, 23.935], [8.395, 0.933, 23.934], [4.595, 6.114, 16.809], [8.391, 6.184, 23.932], [6.652, 3.785, 21.925], [4.896, 0.931, 23.927], [10.088, 0.953, 18.272], [4.896, 2.372, 22.402], [6.652, 9.035, 21.92], [10.043, 0.231, 20.123], [1.394, 7.621, 22.4], [1.394, 6.183, 23.932], [8.396, 7.623, 22.4], [5.216, 10.306, 14.86], [7.235, 0.056, 19.132], [0.711, 8.362, 15.389], [9.936, 9.286, 13.166], [1.338, 7.507, 20.293], [10.145, 10.283, 23.506], [2.784, 9.78, 19.108], [10.474, 3.638, 18.069], [10.179, 6.608, 17.705], [3.147, 6.507, 22.118], [6.647, 10.286, 23.504], [10.147, 9.036, 21.919], [9.077, 5.067, 19.896], [0.246, 5.028, 16.597], [1.939, 9.848, 17.332], [1.394, 2.374, 22.409], [8.397, 2.376, 22.407], [3.144, 10.283, 23.504], [8.4, 3.741, 23.884], [3.365, 1.332, 18.638], [8.843, 2.306, 20.262], [3.144, 5.035, 23.509], [6.649, 1.257, 22.115], [0.352, 0.826, 15.057], [4.897, 6.183, 23.935], [8.398, 8.99, 23.876], [6.533, 4.295, 19.724], [3.144, 9.035, 21.918], [4.795, 9.915, 19.558], [1.399, 10.466, 20.277], [4.082, 9.217, 15.877], [9.522, 9.133, 18.975], [3.085, 7.845, 18.326], [10.077, 3.583, 19.828], [1.008, 3.408, 15.58], [9.25, 0.5, 11.076], [10.487, 6.934, 13.415], [9.998, 2.861, 13.95], [6.186, 3.521, 15.56], [1.454, 1.721, 16.951], [9.779, 5.242, 14.893], [6.49, 8.162, 17.79], [6.285, 6.594, 17.055], [8.862, 9.459, 15.901], [6.983, 2.399, 16.573], [2.753, 7.339, 14.308], [2.134, 5.872, 16.474], [10.223, 9.728, 14.806], [2.857, 0.352, 11.776], [3.809, 4.308, 14.992], [6.615, 8.982, 14.385]]}, "structure_after_r2SCAN": {"cell_angstrom": [10.5, 10.5, 29.0], "elements": "O Si Si Si O O O Si O O O O O O O Si O O Si Si O O Si O O Si O O Si O Si O Si O Si O O O Si O O O O O Si Si O O O Si O O O O Si O O Si O O O O O Si O Si O Si Si Si O O O O O Hf O Hf O O Hf Hf Hf Hf Hf O O O Hf O O O O Hf O Hf O O O O O O O O O O O O O Hf O Hf Hf O Hf Hf O O O O Hf Hf O O O Hf O O Hf O Hf Hf Hf O O O Hf O O O O Hf O O O O O O Ge O Pm Pm Pm O Pm O O Ge O Ge O O Ge O O O", "tags": "1110101001101010110001001000111010000111111011110110101010000101001110101111211111112121212222212212122212221221222111112111222111222211221221211111111111111111111111", "positions_angstrom": [[3.376, 3.607, 17.344], [6.437, 9.147, 10.311], [3.943, 7.427, 13.016], [6.634, 8.382, 7.322], [7.946, 1.867, 12.834], [3.826, 2.789, 8.637], [5.421, 0.762, 12.506], [9.465, 2.589, 8.09], [0.504, 2.255, 7.626], [7.084, 6.446, 15.382], [9.796, 9.186, 9.942], [0.215, 10.23, 7.584], [4.486, 1.622, 14.878], [9.564, 5.928, 5.903], [7.272, 10.187, 11.134], [0.152, 10.073, 5.948], [0.601, 1.735, 12.182], [6.53, 2.63, 10.652], [8.408, 1.641, 5.654], [4.251, 2.934, 7.098], [5.741, 6.997, 7.324], [4.251, 9.117, 13.015], [5.97, 5.375, 7.245], [7.142, 5.053, 6.182], [7.956, 6.865, 12.981], [5.689, 0.572, 5.916], [8.088, 7.968, 6.779], [10.138, 7.206, 8.213], [1.85, 1.505, 11.204], [1.238, 5.503, 12.111], [6.293, 4.203, 10.199], [8.391, 1.663, 7.288], [3.427, 3.788, 9.898], [6.766, 9.087, 8.765], [2.854, 0.858, 5.961], [1.548, 0.157, 5.289], [4.211, 0.313, 5.246], [1.276, 0.857, 9.822], [10.222, 7.704, 9.741], [3.399, 6.936, 11.59], [4.744, 4.432, 10.564], [6.616, 7.603, 10.835], [2.486, 5.106, 9.734], [4.683, 4.481, 6.798], [3.51, 4.837, 16.275], [4.325, 10.25, 11.802], [4.839, 9.553, 10.469], [9.307, 2.259, 9.634], [3.076, 2.492, 6.036], [6.482, 2.071, 12.192], [1.22, 7.376, 10.284], [6.43, 4.784, 8.681], [7.285, 5.075, 11.141], [9.149, 4.119, 7.694], [6.76, 7.304, 14.039], [2.651, 0.53, 7.571], [5.388, 6.78, 13.356], [9.586, 7.378, 6.68], [9.504, 0.503, 5.255], [8.792, 3.213, 5.255], [6.974, 1.133, 5.065], [2.714, 2.826, 10.974], [6.045, 9.573, 6.41], [4.97, 3.113, 14.486], [5.433, 1.809, 6.952], [8.686, 4.574, 6.2], [9.262, 6.78, 10.803], [7.744, 6.599, 11.346], [2.088, 6.164, 10.924], [1.196, 0.878, 8.205], [5.611, 3.203, 13.021], [10.424, 8.464, 5.783], [8.615, 1.772, 16.039], [2.006, 4.899, 19.244], [4.948, 7.349, 20.136], [2.498, 7.978, 16.08], [10.105, 1.102, 21.912], [3.099, 3.269, 19.366], [6.922, 5.379, 18.121], [1.164, 2.537, 20.019], [5.406, 0.968, 18.574], [3.147, 6.434, 19.603], [9.908, 6.913, 19.296], [6.488, 8.53, 19.539], [6.605, 4.881, 23.3], [6.314, 0.626, 16.571], [4.857, 8.833, 23.665], [5.039, 2.355, 20.027], [4.857, 7.465, 22.194], [4.598, 4.792, 19.603], [3.101, 3.63, 21.714], [6.605, 6.348, 21.906], [10.109, 3.63, 21.717], [10.105, 4.879, 23.303], [3.103, 1.101, 21.909], [8.474, 10.298, 17.258], [4.852, 3.583, 23.665], [1.358, 8.829, 23.666], [8.091, 7.407, 20.134], [10.104, 6.349, 21.91], [6.655, 2.686, 18.114], [1.357, 3.582, 23.677], [1.354, 0.772, 23.727], [8.355, 0.776, 23.726], [4.592, 6.001, 16.714], [8.352, 6.027, 23.724], [6.612, 3.628, 21.717], [4.856, 0.774, 23.719], [9.989, 0.807, 18.04], [4.856, 2.215, 22.193], [6.613, 8.878, 21.711], [9.96, 0.087, 19.883], [1.354, 7.464, 22.192], [1.354, 6.026, 23.724], [8.356, 7.466, 22.192], [5.242, 10.216, 14.715], [7.205, -0.074, 19.009], [0.745, 8.188, 15.113], [9.979, 9.195, 12.963], [1.3, 7.344, 20.093], [10.105, 10.126, 23.297], [2.739, 9.681, 18.866], [10.461, 3.459, 17.849], [10.205, 6.471, 17.486], [3.107, 6.35, 21.91], [6.608, 10.129, 23.296], [10.107, 8.878, 21.71], [9.147, 4.957, 19.693], [0.285, 4.872, 16.384], [1.868, 9.74, 17.114], [1.354, 2.217, 22.201], [8.357, 2.219, 22.199], [3.104, 10.126, 23.296], [8.36, 3.584, 23.676], [3.325, 1.207, 18.389], [8.813, 2.183, 20.058], [3.104, 4.878, 23.301], [6.609, 1.1, 21.906], [0.382, 0.691, 14.937], [4.857, 6.026, 23.727], [8.359, 8.832, 23.667], [6.465, 4.135, 19.552], [3.104, 8.878, 21.709], [4.757, 9.781, 19.331], [1.322, 10.321, 20.029], [4.089, 9.19, 15.783], [9.443, 8.986, 18.757], [3.045, 7.746, 18.135], [10.064, 3.442, 19.602], [1.082, 3.253, 15.45], [9.317, 0.501, 11.015], [10.415, 6.816, 13.247], [9.983, 2.68, 13.922], [6.226, 3.517, 15.51], [1.345, 1.578, 16.838], [9.829, 5.048, 14.676], [6.52, 8.048, 17.605], [6.289, 6.456, 16.919], [8.921, 9.319, 15.707], [7.052, 2.328, 16.41], [2.929, 7.23, 14.218], [2.148, 5.758, 16.29], [10.276, 9.598, 14.606], [2.87, 0.383, 11.786], [3.87, 4.25, 14.81], [6.659, 8.884, 14.324]]}, "notes_on_the_results": {"known_limit": "Where our DFT code holds a lanthanide's 4f shell in the core, it uses pslibrary's PAW files with an added f projector. That projector was set by agreement with VASP, so a repeat in VASP isn't wholly independent. "}, "run_times": ["melt and quench of 2 cells with the learned potential PET-MAD, 64 runs (166 atoms): 2,229 to 7,440 s each on 4 vCPUs (AMD EPYC, Intel Xeon).", "r²SCAN relaxation in our DFT code, 127 runs (166 atoms): 146 to 2,264 s each on 16 vCPUs (AMD EPYC, Intel Xeon).", "HSE06 single point in our DFT code, 4 runs (166 atoms): 524 to 1,050 s each on 16 vCPUs (AMD EPYC, Intel Xeon)."]}